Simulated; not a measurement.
{"formula": "CoRh5Ir4", "space_group": "P4/mmm", "property": "plasma frequency and Fermi velocity", "method": {"name": "r²SCAN", "program": "The DFT code and BoltzTraP2 26.3.1", "known_error": "In our tests on 28 metals, its plasma frequencies missed the measured ones by 13% in the median and were mostly too high, most of all in the magnets Fe and FeSn, at 1.7 and 2.6 times the measured."}, "notes": ["The sums over the Fermi surface are at 300 K, without spin–orbit coupling. The plasma frequency is Drude's, unscreened. All electrons are taken to have one mean free path λ, which isn't calculated. Correlations that make electrons heavier are left out.", "These are the figures of the magnetic order that is given, and can change much with that order.", "The remaining notes are on the crystal's structure and ground state.", "r²SCAN puts the magnetic metals Cr, Fe and Co too low in energy beside many of their compounds, so one that has been made can seem unstable, most of all where that element is among its competing phases.", "r²SCAN can give a metal moments that are too large, or that the real one lacks, and can choose the wrong order."], "caution": "Some of these results are doubtful; see the notes after them.", "values": {"plasma_frequency_eV": 6.6, "rms_fermi_velocity_1e5_m_per_s": 4.59, "resistivity_times_mean_free_path_1e-16_ohm_m2": 5.64, "lowest_plasma_frequency_eV": 3.96, "highest_plasma_frequency_eV": 7.59, "resistivity_times_mean_free_path_along_best_axis_1e-16_ohm_m2": 4.33, "resistivity_times_mean_free_path_along_worst_axis_1e-16_ohm_m2": 14.4}, "structure": {"cell": {"a": 2.695, "c": 18.845}, "sites": [["Co", "1a", 0, 0, 0], ["Rh", "1d", 0.5, 0.5, 0.5], ["Rh", "2h", 0.5, 0.5, 0.0932], ["Rh", "2h", 0.5, 0.5, 0.2962], ["Ir", "2g", 0, 0, 0.1948], ["Ir", "2g", 0, 0, 0.3983]], "relaxed_in": "r²SCAN", "starting_structure": "a calculated one from the Alexandria database"}, "ground_state": {"method": "r²SCAN", "program": "dft", "energy_above_hull_meV_per_atom": 30, "magnetic_order": "antiferromagnetic"}, "notes_on_the_results": {"notes": ["The plasma frequency is 7.59 eV in the ab plane and 3.96 along c, with a root mean square of 6.60. On their own k-mesh, these sums have 1.08 states per eV and atom at the Fermi level.", "The resistivity times λ is 4.33 × 10⁻¹⁶ Ω m² in the ab plane and 14.4 along c, with a harmonic mean of 5.64.", "A check of the slopes at some points suggests that the interpolation makes the plasma frequency about 4% too low."]}, "run_times": {"this_property": ["r²SCAN single point with band energies, 85 runs (20 atoms, 338 k-points, spin-polarised): from 46 s (bands at 49 k-points) to 2.6 min (bands at 213 k-points) on 16 vCPUs, summing to 2.2 h.", "BoltzTraP2, band interpolation and Boltzmann transport, 5 runs (20 atoms, 86 bands): from 17 s (49 irreducible k-points) to 48 s (1,458 irreducible k-points) on 4 vCPUs (AMD EPYC), summing to 2.3 min.", "BoltzTraP2, band interpolation and Boltzmann transport (20 atoms, 86 bands, 3,570 irreducible k-points): 4.0 min on 32 vCPUs (AMD EPYC).", "Together these used 38 vCPU-hours."]}}